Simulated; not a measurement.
{"film": "borophosphosilicate glass with three B and two P to 14 Si", "guest": "Y", "charge": "+1", "method": "Plane-wave PAW DFT in our DFT code, at Γ, in fixed periodic cells with one added atom of the guest. Many starts were proposed by a learned potential, and r²SCAN found every structure here, with a cutoff of 330 eV, coarse grids and a held total spin. Energies are single points at those structures, with a free spin and the program's search for lower electronic states, in r²SCAN, r²SCAN+rVV10 and PBEsol at 570 eV, and in HSE06 and DD-PBE0 at 510 eV. (The cutoffs are smooth, and the program's warnings quote their upper ends, 10% higher.) Another method may prefer another site, spin or path than r²SCAN's. DD-PBE0 is PBE0 with 1/ε∞ of exact exchange, here 0.46. A full shell with a wide gap was tested for a magnetic state only in r²SCAN. There is no spin–orbit coupling, and no thermal or zero-point term. A cell's highest filled and lowest empty Kohn–Sham levels are given where they lie at the guest, shifted for its images, which can put them outside the gap.", "cells": "The film is modelled by 5 periodic cells, with no surface, which were chosen from 12 for a low energy and a wide gap. Each was built from chosen groups, with no dangling bond, by Wooten, Winer and Weaire's bond switching on our own rough springs, at a chosen 2.18 g/cm³, so its chemistry is assumed, and a deposited film has more defects. The learned potential PET-MAD-S 1.6 then relaxed each, with or without a brief anneal, and kept whichever of 40 or more local disturbances lowered it, and r²SCAN+rVV10 relaxed it to zero stress. This record uses 2 of them.", "check_against_measurements": "This film and charge haven't been checked. In the method's main check, which it missed, singly charged ions' barriers in SiO₂ and As₂Se₃ were about a quarter too low. Six looser comparisons were from 56% too low to 31% too high, and four disputed or doubtful measurements were missed by factors of 2 to 9.", "known_errors": "Cells' barriers scatter by a median 21% of their mean. A missed chain leaves a barrier too high, and a missed site too low. Searched twice as hard from another seed, 11 barriers under 2.8 eV moved by a mean of 7% (37% at worst). Higher ones are usually too high: 11 moved by a mean of 12% (39% at worst), mostly downwards. The RPA, at r²SCAN's structures, differed from 113 full shells' barriers by a mean of 4%, and VASP's r²SCAN from 14 barriers by 1%. In cells four times as large, 9 barriers at charge +1 moved by a mean of 1.4%, and 3 other saddles weren't found again. Real films have rarer and deeper traps, and other defects, than a few small cells do.", "film_alone": {"atoms_in_a_cell": {"Si": 28, "B": 6, "P": 4, "O": 75}, "density_g_per_cm3": 2.26, "r²SCAN_permittivity_at_Γ_as_a_median_of_three_cells": {"static": 3.95, "optical": 2.19}, "gap_at_Γ_eV": {"r²SCAN": 5.89, "r²SCAN+rVV10": 5.76, "PBEsol": 5.25, "HSE06": 7.01, "DD-PBE0": 9.91}}, "definitions": "A cell's barrier is the highest top on the lowest chain of hops found that takes the guest from its lowest site to a site at least 10 Å away, and counts from the lowest site. The search, in r²SCAN, pulled the guest from the low sites in many directions, ran elastic bands between some of them, converged the saddles that mattered, and relaxed to both sides of each. The other methods were run only at the first site and r²SCAN's one or two highest tops, so they can miss their own highest. It's that atom's own barrier, with no field and no other defect. The charge is the whole cell's, and the barrier has no correction for its images. The film's strain energy is that of its atoms as they stand, with the guest taken away, over the untouched film. Its lasting change compares the last site with the first, each emptied and relaxed. Two of the film's atoms count as bonded up to 0.33 Å over their covalent radii's sum, unless both are Si, Ge, B or P and they share two or more N, O or C neighbours. A bond is listed as broken or made only if their distance also changes by over 0.5 Å, and a metal's contacts with metals, Si or Ge aren't listed.", "this_charge's_mean_energy_over_the_stablest_at_mid-gap_eV": {"r²SCAN": 0.0, "HSE06": 0.0}, "mean_barrier_eV": {"r²SCAN": 5.38, "r²SCAN+rVV10": 5.37, "PBEsol": 5.01, "HSE06": 5.43, "DD-PBE0": 5.7}, "methods_spread_percent_of_r²SCAN's": 13, "methods_agree_on_the_cells'_order": true, "rates": {"about": "log₁₀ of the rate a second of such a move, from each method's mean barrier, with an assumed prefactor of 10¹³ a second, no field, and the film and the charge unchanged. An error of 0.2 eV is 1.5 powers of ten at 400 °C.", "100 °C": {"r²SCAN": -59.7, "r²SCAN+rVV10": -59.5, "PBEsol": -54.7, "HSE06": -60.3, "DD-PBE0": -64.0, "r²SCAN's_slowest_and_fastest_cells": [-70.6, -48.6]}, "400 °C": {"r²SCAN": -27.3, "r²SCAN+rVV10": -27.2, "PBEsol": -24.5, "HSE06": -27.7, "DD-PBE0": -29.7, "r²SCAN's_slowest_and_fastest_cells": [-33.4, -21.1]}}, "by_cell": {"cell 1": {"search": "4 paths that a learned potential proposed, 163 pulls (41 of them drawing together atoms of the film that had lost a bond) and 9 bands met 146 sites and 12 converged saddles, in 14,017 force calls, of which the last 7,521 gained little or nothing.", "barrier_eV": {"r²SCAN": 6.19, "r²SCAN+rVV10": 6.24, "PBEsol": 5.93, "HSE06": 6.16, "DD-PBE0": 6.56}, "r²SCAN": {"lowest_site": {"film's_bonds_changed": {"broken": {"Si–O": 2, "P–O": 1}, "made": {"Si–O": 3}}, "neighbours_Å": "O 2.05, O 2.19, O 2.26, O 2.45, O 2.65, O 2.90, O 2.95, O 3.13", "guest's_Bader_charge_e": 2.35, "cell's_moment_μB": 0, "film's_strain_energy_eV": 8.94, "atoms_within_3.6_Å_of_the_guest_xyz": "O -1.79 0.57 0.83; O -0.79 0.82 -1.87; O 0.27 -2.10 0.79; O 1.27 2.02 -0.57; O 2.65 0.10 0.05; O -1.94 -1.83 -1.15; O 0.43 -1.98 -2.14; O 0.41 1.82 2.52; Si 2.82 1.74 -0.15; Si -1.14 -2.05 -2.57; Si -2.79 1.79 1.07; P -1.10 2.07 -2.63"}, "highest_top": {"distance_from_the_lowest_site_Å": 6.3, "film's_bonds_changed_since_then": {"broken": {"Si–O": 1}}, "neighbours_Å": "O 2.06, O 2.16, O 2.23, O 2.59, O 2.67", "guest's_Bader_charge_e": 2.3, "cell's_moment_μB": 0, "lowest_empty_level": {"over_the_film's_valence_edge_eV": 3.15, "share_on_the_guest": 0.64}, "film's_strain_energy_eV": 10.01, "atoms_within_3.6_Å_of_the_guest_xyz": "O -0.99 1.67 -0.68; O 0.89 1.76 0.87; O 1.90 -0.96 -0.67; O -0.13 -2.47 -0.75; O 0.15 0.09 2.66; P -0.05 2.88 -0.26; Si 1.51 -2.57 -0.33; Si 1.30 1.31 2.42; B 2.36 -0.43 -1.92; O 1.40 -2.55 1.25; O 2.67 0.86 -1.90; O 2.71 0.56 2.28"}, "hops": [{"top_eV": 4.64, "neighbours_at_the_top_Å": "O 2.07, O 2.25, O 2.44, O 2.44, O 2.53, O 2.94, O 3.02", "next_site_eV": 3.76, "neighbours_there_Å": "O 2.08, O 2.12, O 2.35, O 2.50, O 2.50", "guest_moves_Å": 3.4, "film's_largest_move_Å": 1.9}, {"top_eV": 6.19, "top_is": "the highest point of a pull or a band, as no saddle converged", "neighbours_at_the_top_Å": "O 2.06, O 2.16, O 2.23, O 2.59, O 2.67", "next_site_eV": 4.92, "neighbours_there_Å": "O 2.04, O 2.34, O 2.34, O 2.37, O 2.58, O 2.58", "guest_moves_Å": 3.1, "film's_largest_move_Å": 2.8, "lesser_sites_passed": 1}, {"top_eV": 5.1, "neighbours_at_the_top_Å": "O 2.04, O 2.34, O 2.39, O 2.39, O 2.56, O 2.60", "next_site_eV": 2.97, "neighbours_there_Å": "O 2.05, O 2.14, O 2.46, O 2.46, O 2.48, O 2.53", "guest_moves_Å": 1.0, "film's_largest_move_Å": 2.3}, {"top_eV": 3.83, "neighbours_at_the_top_Å": "O 2.13, O 2.14, O 2.43, O 2.48", "next_site_eV": 3.67, "neighbours_there_Å": "O 2.13, O 2.18, O 2.54, O 2.62, O 2.79, O 2.79, O 2.93", "guest_moves_Å": 2.0, "film's_largest_move_Å": 0.7}, {"top_eV": 5.24, "top_is": "the highest point of a pull or a band, as no saddle converged", "neighbours_at_the_top_Å": "O 2.15, O 2.22, O 2.26, O 2.49, O 2.60, O 2.85, O 2.88", "next_site_eV": 3.45, "neighbours_there_Å": "O 2.17, O 2.18, O 2.27, O 2.52, O 2.54, O 2.73", "guest_moves_Å": 3.8, "film's_largest_move_Å": 2.1, "lesser_sites_passed": 1}], "film's_bonds_changed_at_the_end": {"broken": {"Si–O": 1}, "made": {"Si–O": 1}}, "lasting_change_in_the_film_eV": -0.12}}, "cell 2": {"search": "5 paths that a learned potential proposed, 364 pulls (89 of them drawing together atoms of the film that had lost a bond) and 13 bands met 209 sites and 48 converged saddles, in 27,824 force calls, of which the last 7,980 gained little or nothing.", "barrier_eV": {"r²SCAN": 4.56, "r²SCAN+rVV10": 4.5, "PBEsol": 4.09, "HSE06": 4.7, "DD-PBE0": 4.83}, "r²SCAN": {"lowest_site": {"film's_bonds_changed": {"broken": {"P–O": 1}}, "neighbours_Å": "O 2.05, O 2.08, O 2.19, O 2.66, O 3.08", "guest's_Bader_charge_e": 2.3, "cell's_moment_μB": 0, "highest_filled_level": {"over_the_film's_valence_edge_eV": 0.61, "share_on_the_guest": 0.02}, "film's_strain_energy_eV": 7.12, "atoms_within_3.6_Å_of_the_guest_xyz": "O -0.79 1.82 -0.50; O 1.64 0.33 -1.24; O -0.62 -1.30 -1.65; O -2.33 -0.89 0.92; O -0.84 0.77 2.86; O 0.52 -1.39 2.88; P 0.08 -2.02 -2.77; P -0.55 3.19 -1.27; Si 2.34 -0.13 -2.58; O -1.15 -3.21 0.81"}, "highest_top": {"distance_from_the_lowest_site_Å": 6.5, "film's_bonds_changed_since_then": {"made": {"P–O": 1}}, "neighbours_Å": "O 1.94, O 2.29, O 2.31, O 2.61, O 2.63, O 2.78", "guest's_Bader_charge_e": 2.2, "cell's_moment_μB": 0, "film's_strain_energy_eV": 8.89, "atoms_within_3.6_Å_of_the_guest_xyz": "O 1.14 -0.71 1.40; O -0.93 -2.06 -0.34; O 1.29 -1.07 -1.58; O 1.26 2.13 0.82; O 1.83 1.29 -1.38; O -2.17 1.73 0.14; P 2.08 0.00 -2.25; Si 2.59 2.06 -0.11; O -2.01 0.78 2.56; Si -0.17 -3.28 0.62; P 2.54 -1.76 1.37; O 1.32 -3.02 1.03; O -2.76 -1.10 -1.84; Si -1.93 -2.48 -1.60; Si -2.16 2.17 1.75"}, "hops": [{"top_eV": 3.76, "top_is": "the highest point of a pull or a band, as no saddle converged", "neighbours_at_the_top_Å": "O 2.13, O 2.24, O 2.28, O 2.33, O 2.36, O 2.36, O 2.69, O 3.05", "next_site_eV": 0.74, "neighbours_there_Å": "O 2.04, O 2.08, O 2.33, O 2.39, O 2.50, O 2.78", "guest_moves_Å": 4.4, "film's_largest_move_Å": 3.4, "lesser_sites_passed": 1}, {"top_eV": 3.17, "neighbours_at_the_top_Å": "O 1.99, O 2.27, O 2.56, P 2.64, O 2.69, O 2.85", "next_site_eV": 2.88, "neighbours_there_Å": "O 2.00, O 2.21, O 2.29, O 2.59, O 2.78", "guest_moves_Å": 1.7, "film's_largest_move_Å": 4.1, "lesser_sites_passed": 1}, {"top_eV": 3.5, "neighbours_at_the_top_Å": "O 2.02, O 2.26, O 2.28, O 2.70, O 2.92", "next_site_eV": 2.94, "neighbours_there_Å": "O 2.10, O 2.18, O 2.23, O 2.42, O 2.98", "guest_moves_Å": 1.0, "film's_largest_move_Å": 2.2}, {"top_eV": 4.56, "neighbours_at_the_top_Å": "O 1.94, O 2.29, O 2.31, O 2.61, O 2.63, O 2.78", "next_site_eV": 1.93, "neighbours_there_Å": "O 2.04, O 2.17, O 2.29, O 2.37, O 2.40", "guest_moves_Å": 0.7, "film's_largest_move_Å": 3.2, "lesser_sites_passed": 2}, {"top_eV": 2.58, "neighbours_at_the_top_Å": "O 2.03, O 2.11, O 2.23, O 2.44, O 3.08", "next_site_eV": 2.16, "neighbours_there_Å": "O 2.05, O 2.09, O 2.20, O 2.45, O 2.77, O 2.85", "guest_moves_Å": 1.8, "film's_largest_move_Å": 2.1, "lesser_sites_passed": 3}, {"top_eV": 3.71, "neighbours_at_the_top_Å": "O 1.94, O 2.26, O 2.39, O 2.51, O 3.01", "next_site_eV": 3.36, "neighbours_there_Å": "O 2.00, O 2.22, O 2.42, O 2.60, O 2.65, O 2.72", "guest_moves_Å": 3.3, "film's_largest_move_Å": 1.4, "lesser_sites_passed": 1}], "film's_bonds_changed_at_the_end": {"broken": {"Si–O": 1, "P–O": 1}, "made": {"Si–O": 2, "P–O": 1}}, "lasting_change_in_the_film_eV": 5.82}}}, "doubts": ["Some of these results are doubtful; see the notes after them."], "notes_on_the_results": {"doubts": ["The highest top in cell 1 is the highest point of a pull or a band, as no saddle converged, so it's rough.", "In cell 2 the guest leaves the film damaged, so a lower way probably exists, which may be a collective one."]}, "run_times": ["further relaxations at one charge, in r²SCAN at the searches' cutoff, in our DFT code, 2 runs (114 atoms): 132 to 160 s each on one H100.", "a stretch of the search for hops, in r²SCAN at the searches' cutoff, in our DFT code, 5 runs (114 atoms): 407 to 1,479 s each on one H100.", "searches for saddles and their ends with a learned potential, and not DFT, 4 runs (114 atoms): 464 to 665 s each on one shared H100.", "saddles from proposed paths, in r²SCAN at the searches' cutoff, in our DFT code, 2 runs (114 atoms): 233 to 238 s each on one H100.", "single points in r²SCAN, with the search for lower states, in our DFT code, 8 runs (113 to 114 atoms): 138 to 539 s each on 8 vCPUs (AMD EPYC 9755).", "single points in r²SCAN, then r²SCAN+rVV10, then PBEsol, with the search for lower states, in our DFT code, 4 runs (114 atoms): 214 to 326 s each on 8 vCPUs (AMD EPYC 9755).", "single points in HSE06, then DD-PBE0, with the search for lower states, in our DFT code, 4 runs (114 atoms): 29 to 37 s each on one H100.", "relaxations of the film with the guest taken out, in r²SCAN at the searches' cutoff, in our DFT code, 2 runs (113 atoms): 519 to 750 s each on 4 vCPUs (AMD EPYC 9755).", "bands that could complete a lower chain, in r²SCAN at the searches' cutoff, in our DFT code (114 atoms): 19 s on one H100."]}